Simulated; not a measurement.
{"formula": "BiCu2AlSe4", "space_group": "I-42m", "property": "effective masses", "method": {"name": "r²SCAN+rVV10 without spin–orbit coupling or phonons, as the bare bands' conductivity masses, averaged over each edge's carriers at 300 K", "program": "The DFT code and BoltzTraP2 26.3.1", "known_error": "Without spin–orbit coupling, masses in compounds of Tl, Pb, Bi, Po or At can be far off, and in our tests on two lead chalcogenides were about four times the measured ones or more."}, "notes": ["A carrier's mass is the harmonic mean over directions.", "The distance to the next band is the least at one k-point, among the states within 0.1 eV of the edge.", "Spin–orbit coupling on its heavy atoms can change the masses markedly.", "Coordinates of k are in the reciprocal axes of the conventional cell.", "The remaining notes are on the crystal's structure and ground state.", "The ground state's two gaps alone don't show whether spin–orbit coupling has inverted the bands.", "r²SCAN+rVV10 puts Cu's and Ag's filled d levels too high, so such a compound's gap is typically 0.6 to 1.1 eV too narrow, and can close.", "With spin–orbit coupling a gap in r²SCAN+rVV10 is usually too narrow, unless the bands are inverted, so it needn't be nearer the real one than the gap without."], "values": {"electron_mass_mₑ": 0.67, "electron_masses_by_direction_mₑ": {"in the ab plane": 0.5, "along c": 1.9}, "electron_density_of_states_mass_mₑ": 0.77, "effective_density_of_conduction_states_at_300_K_per_cm3": 1.7e+19, "conduction_bottom_at": "zone-boundary point k = (0, 0, 1)", "distance_to_the_next_conduction_band_eV": 0.82, "hole_mass_mₑ": 0.72, "hole_masses_by_direction_mₑ": {"in the ab plane": 0.51, "along c": 3.7}, "hole_density_of_states_mass_mₑ": 2.1, "effective_density_of_valence_states_at_300_K_per_cm3": 7.4e+19, "valence_top_at": "zone-boundary point k = (0.5, 0, 0.5)", "distance_to_the_next_valence_band_eV": 0.52}, "structure": {"cell": {"a": 5.896, "c": 11.106}, "sites": [["Bi", "2a", 0, 0, 0], ["Cu", "4d", 0, 0.5, 0.25], ["Al", "2b", 0, 0, 0.5], ["Se", "8i", 0.2176, 0.2176, 0.359]], "relaxed_in": "r²SCAN+rVV10", "starting_structure": "a calculated one from the Alexandria database"}, "ground_state": {"method": "r²SCAN+rVV10", "program": "dft", "energy_above_hull_meV_per_atom": 87, "magnetic_order": "none"}, "run_times": {"this_property": ["r²SCAN+rVV10 single point with band energies (8 atoms, 147 k-points, bands at 30 k-points): 19 s on 4 vCPUs (AMD EPYC).", "r²SCAN+rVV10 single point with band energies, 5 runs (8 atoms, 147 k-points): from 12 s to 20 s (both of those: bands at 320 k-points) on 16 vCPUs (AMD EPYC), summing to 85 s.", "BoltzTraP2, band interpolation and Boltzmann transport (8 atoms, 4 bands, 512 irreducible k-points): 18 s on 4 vCPUs (AMD EPYC).", "Together these used 25 vCPU-minutes."]}}